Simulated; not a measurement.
{"title": "NH₃(g) + CH₃* → NH₂* + CH₄(g), at a surface Ga atom on GaN(10-10), strained by +1.5% in its plane", "sort": "exchange with a surface group", "process": "epitaxy on GaN from the vapour, or its doping, pretreatment or contamination", "equation": "NH₃(g) + CH₃* → NH₂* + CH₄(g)", "surface": "GaN(10-10), strained by +1.5% in its plane: the unreconstructed m-plane. It is clean but for the reacting site. The site is two bonded surface atoms (Ga and N), of which the first bears CH₃ and the second H. The step takes place at the first of those two atoms. In the equation, * marks a group on the surface.", "molecules": ["ammonia"], "series": [{"series": "exchange with a surface group, as the strain changes (reaction: NH₃(g) + CH₃* → NH₂* + CH₄(g); crystal: GaN; face: (10-10); cover of the other sites: none; other atom's group: H; at a surface Ga atom)", "what_changes": "the strain", "here": "strained by +1.5% in its plane"}], "method": {"slab": "The slab has 6 atomic layers, and was built, before its strain, at the bulk's r²SCAN+rVV10 lattice constants. Its lowest two layers are held, as is the underside's ending of H. The top's reconstruction and cover were chosen, and weren't tested against others. For this record DFT relaxed all but the 48 held atoms of the slab's 117 (Ga₄₈CH₂₀N₄₈), in a periodic cell of 12.90 by 10.50 Å at 90° (1.35 nm²) that is 25 Å high.", "dft": "Plane-wave PAW DFT in our DFT code, with a cutoff of 510 eV (around which the plane waves fade out), a 2×2 mesh of k-points shifted from Γ by 0.5 and 0.5 of a step, Gaussian smearing of 0.02 eV and a dipole correction. Each gas is one molecule in a box, at the same cutoff. Structures were converged on r²SCAN+rVV10's own forces, to 0.03 eV/Å unless a doubt says otherwise, by our optimiser, in which a learned potential only chooses the next point. Each energy is then a single point with a search for lower electronic states, magnetic ones included. The values in HSE06-D3(BJ), rev-vdW-DF2, RPBE and ωB97M-V are such single points on r²SCAN+rVV10's structures, and not those methods' own minima or saddles. RPBE has no dispersion term, so can put a state that dispersion binds, as it does a large adsorbed molecule, far too high.", "search": "Paths were searched with the potential PET-MAD (PET-MAD-S 1.6, learned from r²SCAN without spin), with D3(BJ) added. From 1 choice of reacting atoms it relaxed 104 poses with the bonds half made, tried to climb from 10 of them to saddles, and drove the bonds from 10 other starts, and found 12 paths, repeats included. 3 of the lowest paths were then tried in DFT. The record gives one that runs downhill from the gas if there is one, and otherwise the lowest, preferring those without side reactions. Each saddle has a negative curvature in DFT, and was followed down on both sides. A lower path, or another reaction altogether, may exist. Any barrier between the gas and the path's start wasn't searched for in DFT.", "zero_point_terms": "They are harmonic, from the vibrations of 13 atoms at and around the reacting bonds, with all the others held. Each is for r²SCAN+rVV10's own states, and needn't suit a method whose value is between others.", "warnings": "The optimiser's points go through the program's interface for dynamics, which can warn of a trajectory's energy whenever the search jumps to an unrelated structure. A real change of electronic state at a given structure shows against its single point, and is then listed as a doubt."}, "known_errors": ["This sort of step hasn't been checked against measurements. Where 17 of our saddles' energies from the gas were set against experiments, mostly for small molecules on silicon and metals, r²SCAN+rVV10 was off by 0.38 eV on average (70% of their mean size), and too low in 16. On the same structures the error was 0.30 eV (55%) in rev-vdW-DF2, 0.28 eV (51%) in RPBE.", "In 94 random steps of this kind, a second search with two to four times the tries found a path more than 0.1 eV lower, or one with no barrier, in 6, where barriers averaged 1.0 eV. Six slower ones hadn't ended, and neither search can find a mechanism that wasn't among its routes.", "On our structures, mostly of non-metals, VASP's single points repeated 133 of r²SCAN+rVV10's barriers to 0.008 eV on average (1% of their mean size), and 159 reaction energies to 0.012 eV (1%). A finer k-mesh moved such values by under 0.01 eV on average (under 1%), and by 0.17 eV at most.", "Energies are electronic ones, extrapolated to no smearing, with no zero-point, thermal or entropy terms and no spin–orbit coupling. They hold for this slab and coverage, and the slab's size wasn't varied for this case."], "doubts": ["Some of these results are doubtful; see the notes after them."], "reacting_bonds": {"site_and_mechanism": "the molecule's H atom bonds to the surface group's C atom, and the rest of the molecule stays on the surface", "bonds_to_form": ["H119–C114"], "bonds_to_break": ["N118–H119", "Ga2–C114"], "pairs_that_the_search_drew_together": ["N118–Ga2"]}, "outcome": "One saddle was found on the path.", "values": [{"quantity": "barrier", "definition": "The energy of the saddle less that of the path's start.", "eV": {"r²SCAN+rVV10": 1.59, "HSE06-D3(BJ)": 1.66, "rev-vdW-DF2": 1.56, "RPBE": 1.59, "ωB97M-V": 1.76}, "agreement": "The slab's 4 methods with dispersion span 0.20 eV, or 13% of r²SCAN+rVV10's value.", "zero_point_term_to_add_eV": {"r²SCAN+rVV10": -0.16}}, {"quantity": "saddle's energy from the gas", "definition": "The energy of the saddle less that of the reactants apart. It's negative where the saddle lies below the gas's level.", "eV": {"r²SCAN+rVV10": -0.05, "HSE06-D3(BJ)": 0.04, "rev-vdW-DF2": 0.08, "RPBE": 0.63, "ωB97M-V": 0.14}, "agreement": "The slab's 4 methods with dispersion disagree on the sign, and span 0.19 eV. RPBE, without dispersion, has the opposite sign to r²SCAN+rVV10.", "zero_point_term_to_add_eV": {"r²SCAN+rVV10": -0.03}}, {"quantity": "reverse barrier", "definition": "The energy of the saddle less that of the path's end.", "eV": {"r²SCAN+rVV10": 0.23, "HSE06-D3(BJ)": 0.25, "rev-vdW-DF2": 0.24, "RPBE": 0.37, "ωB97M-V": 0.39}, "agreement": "The slab's 4 methods with dispersion span 0.16 eV, or 70% of r²SCAN+rVV10's value.", "zero_point_term_to_add_eV": {"r²SCAN+rVV10": -0.07}}, {"quantity": "adsorption energy", "definition": "The energy of the path's start less that of the reactants apart. It's negative where the gas binds, before it reacts. Only places near the reacting sites were searched.", "eV": {"r²SCAN+rVV10": -1.64, "HSE06-D3(BJ)": -1.62, "rev-vdW-DF2": -1.48, "RPBE": -0.96, "ωB97M-V": -1.61}, "agreement": "The slab's 4 methods with dispersion agree on the sign, and span 0.16 eV, or 10% of r²SCAN+rVV10's value. RPBE, without dispersion, has the same sign as r²SCAN+rVV10.", "zero_point_term_to_add_eV": {"r²SCAN+rVV10": 0.13}}, {"quantity": "reaction energy", "definition": "The energy of the products apart less that of the reactants apart. It's negative where the step releases energy. The surface after was relaxed from this path's end, and may not be in its lowest form.", "eV": {"r²SCAN+rVV10": -0.41, "HSE06-D3(BJ)": -0.29, "rev-vdW-DF2": -0.42, "RPBE": -0.36, "ωB97M-V": -0.33}, "agreement": "The slab's 4 methods with dispersion agree on the sign, and span 0.13 eV, or 32% of r²SCAN+rVV10's value. RPBE, without dispersion, has the same sign as r²SCAN+rVV10.", "zero_point_term_to_add_eV": {"r²SCAN+rVV10": 0.03}}, {"quantity": "reaction energy before anything leaves", "definition": "The energy of the path's end less that of the reactants apart.", "eV": {"r²SCAN+rVV10": -0.28, "HSE06-D3(BJ)": -0.21, "rev-vdW-DF2": -0.16, "RPBE": 0.26, "ωB97M-V": -0.24}, "agreement": "The slab's 4 methods with dispersion agree on the sign, and span 0.12 eV, or 43% of r²SCAN+rVV10's value. RPBE, without dispersion, has the opposite sign to r²SCAN+rVV10.", "zero_point_term_to_add_eV": {"r²SCAN+rVV10": 0.04}}, {"quantity": "desorption energy of what leaves", "definition": "The energy of the products apart less that of the path's end. It includes the surface's relaxation afterwards, and no barrier to it was searched for.", "eV": {"r²SCAN+rVV10": -0.13, "HSE06-D3(BJ)": -0.08, "rev-vdW-DF2": -0.25, "RPBE": -0.62, "ωB97M-V": -0.08}, "agreement": "The slab's 4 methods with dispersion agree on the sign, and span 0.17 eV, or 131% of r²SCAN+rVV10's value. RPBE, without dispersion, has the same sign as r²SCAN+rVV10.", "zero_point_term_to_add_eV": {"r²SCAN+rVV10": -0.01}}], "rate_constants": {"about": "log₁₀ of rates in s⁻¹ over one saddle at one site, by harmonic transition-state theory. Each takes its method's energies, and r²SCAN+rVV10's quantum vibrations of the atoms that the zero-point terms cover, with those under 50 cm⁻¹ raised to that. The spread is that of the methods with dispersion. It isn't the whole error, since tunnelling, other paths, anharmonic motion and the other atoms' entropy are left out. None is given where a barrier is too low for the theory, or from a molecule that the method binds by under 3kT. They haven't been checked against measurements, and aren't rates of growth or etching.", "tables": [{"of": "From the gas over the saddle. It's for a free site and an ideal gas at 1 Torr, and holds while adsorbed molecules mostly desorb again. None is given where they would mostly fill the site.", "rates": [{"celsius": 700, "log10_per_second": {"r²SCAN+rVV10": 2.2, "HSE06-D3(BJ)": 1.7, "rev-vdW-DF2": 1.5, "RPBE": -1.4, "ωB97M-V": 1.2}, "spread_in_decades": 1.0}, {"celsius": 900, "log10_per_second": {"r²SCAN+rVV10": 2.2, "HSE06-D3(BJ)": 1.8, "rev-vdW-DF2": 1.6, "RPBE": -0.7, "ωB97M-V": 1.3}, "spread_in_decades": 0.9}, {"celsius": 1100, "log10_per_second": {"r²SCAN+rVV10": 2.2, "HSE06-D3(BJ)": 1.9, "rev-vdW-DF2": 1.7, "RPBE": -0.3, "ωB97M-V": 1.5}, "spread_in_decades": 0.7}]}, {"of": "From the path's start over the saddle. The molecule can desorb instead, so this doesn't rank gases by how readily they react.", "rates": [{"celsius": 700, "log10_per_second": {"r²SCAN+rVV10": 5.5, "HSE06-D3(BJ)": 5.1, "rev-vdW-DF2": 5.6, "RPBE": 5.5, "ωB97M-V": 4.6}, "spread_in_decades": 1.0}, {"celsius": 900, "log10_per_second": {"r²SCAN+rVV10": 6.8, "HSE06-D3(BJ)": 6.5, "rev-vdW-DF2": 6.9, "RPBE": 6.8, "ωB97M-V": 6.1}, "spread_in_decades": 0.8}, {"celsius": 1100, "log10_per_second": {"r²SCAN+rVV10": 7.7, "HSE06-D3(BJ)": 7.5, "rev-vdW-DF2": 7.8, "RPBE": 7.7, "ωB97M-V": 7.1}, "spread_in_decades": 0.7}]}]}, "states": {"about": "All of these are r²SCAN+rVV10's, unless a key names another method. An atom's number is its place in the cell, and a bonded neighbour is any atom within about 1.3 times the sum of the covalent radii, which at a saddle can be a mere contact. Energies count from the surface before the step, with any arriving gas far away. An imaginary wavenumber is from DFT's curvature along a direction that the optimiser's model gave, so its size is a lower limit. Stiff vibrations are the harmonic ones above 1300 cm⁻¹, of the atoms around the reacting bonds alone. A slab's gap and edges are those of the whole thin slab at its k-points, surface states and underside included, so they aren't the material's own. Those points omit Γ, so they can overstate even the slab's gap, and serve only to compare states. Where a molecule has no bound empty level, its LUMO is a state of its box. The dipole is the whole cell's, and is positive where its positive end is on top.", "in_order": [{"state": "the surface before the step", "is": "a minimum", "lengths_Å": {"Ga2–C114": 1.96}, "stiff_vibrations_per_cm": [1452, 1461, 3020, 3088, 3121, 3438], "bonded_neighbours_Å": {"Ga2": "C114 1.96, N22 1.99, N23 1.99, N6 2.00", "C114": "H115 1.09, H117 1.09, H116 1.09, Ga2 1.96"}, "bader_charges_e": {"Ga2": 1.56, "C114": -0.42}, "gap_eV": {"r²SCAN+rVV10": 2.55, "HSE06-D3(BJ)": 3.37}, "band_edges_from_the_vacuum_eV": {"r²SCAN+rVV10": {"highest_filled": -5.7, "lowest_empty": -3.15}, "HSE06-D3(BJ)": {"highest_filled": -6.12, "lowest_empty": -2.75}}, "dipole_e_Å": 0.24}, {"state": "the arriving gas", "is": "a molecule of NH₃", "lengths_Å": {"N118–H119": 1.01}, "stiff_vibrations_per_cm": [1670, 1671, 3473, 3592, 3595], "bonded_neighbours_Å": {"N118": "H119 1.01, H120 1.01, H121 1.01", "H119": "N118 1.01"}, "bader_charges_e": {"N118": -1.05, "H119": 0.35}, "homo_lumo_gap_eV": {"r²SCAN+rVV10": 6.23, "HSE06-D3(BJ)": 6.76}}, {"state": "the path's start", "is": "a minimum", "energy_eV": -1.64, "lengths_Å": {"H119–C114": 2.49, "N118–H119": 1.02, "Ga2–C114": 1.97, "N118–Ga2": 3.71}, "bonded_neighbours_Å": {"Ga2": "N22 1.97, N23 1.98, N6 2.00, C114 1.97", "C114": "H115 1.09, H116 1.09, H117 1.10, Ga2 1.97", "N118": "H121 1.01, H119 1.02, H120 1.04, Ga1 2.05", "H119": "N118 1.02"}, "bader_charges_e": {"Ga2": 1.57, "C114": -0.41, "N118": -1.19, "H119": 0.42, "sum over the atoms from the gas": 0.1}, "gap_eV": {"r²SCAN+rVV10": 2.51, "HSE06-D3(BJ)": 3.34}, "dipole_e_Å": 0.69, "other_bonds_since_the_reactants": "Ga1–N118 formed"}, {"state": "the saddle", "is": "a saddle", "energy_eV": -0.05, "lengths_Å": {"H119–C114": 1.28, "N118–H119": 1.56, "Ga2–C114": 2.22, "N118–Ga2": 3.28}, "angles_deg": {"N118–H119–C114": 163, "Ga2–C114–H119": 72}, "imaginary_wavenumber_per_cm": 856, "bonded_neighbours_Å": {"Ga2": "N22 1.90, N23 1.93, N6 1.95, C114 2.22", "C114": "H115 1.09, H117 1.09, H116 1.10, H119 1.28, Ga2 2.22", "N118": "H121 1.01, H120 1.02, Ga1 1.92", "H119": "C114 1.28"}, "bader_charges_e": {"Ga2": 1.66, "C114": -0.45, "N118": -1.26, "H119": 0.34}, "gap_eV": {"r²SCAN+rVV10": 2.31, "HSE06-D3(BJ)": 3.15}, "dipole_e_Å": 0.63, "other_bonds_since_the_reactants": "Ga1–N118 formed"}, {"state": "the path's end", "is": "a minimum", "energy_eV": -0.28, "lengths_Å": {"H119–C114": 1.11, "N118–H119": 2.38, "Ga2–C114": 2.64, "N118–Ga2": 3.61}, "bonded_neighbours_Å": {"Ga2": "N22 1.87, N23 1.90, N6 1.92", "C114": "H115 1.09, H117 1.09, H116 1.09, H119 1.11", "N118": "H121 1.01, H120 1.02, Ga1 1.87", "H119": "C114 1.11"}, "bader_charges_e": {"Ga2": 1.64, "C114": -0.12, "N118": -1.3, "H119": 0.04}, "gap_eV": {"r²SCAN+rVV10": 2.18, "HSE06-D3(BJ)": 3.03}, "dipole_e_Å": 0.44, "other_bonds_since_the_reactants": "Ga1–N118 formed"}, {"state": "the surface after the step", "is": "a minimum", "lengths_Å": {"N118–Ga2": 2.04}, "stiff_vibrations_per_cm": [1560, 3438, 3441, 3535], "bonded_neighbours_Å": {"Ga2": "N22 1.92, N6 1.96, N23 1.98, N118 2.04", "N118": "H121 1.02, H120 1.02, Ga2 2.04, Ga1 2.17"}, "bader_charges_e": {"Ga2": 1.67, "N118": -1.26}, "gap_eV": {"r²SCAN+rVV10": 2.39, "HSE06-D3(BJ)": 3.22}, "band_edges_from_the_vacuum_eV": {"r²SCAN+rVV10": {"highest_filled": -5.18, "lowest_empty": -2.79}, "HSE06-D3(BJ)": {"highest_filled": -5.62, "lowest_empty": -2.39}}, "dipole_e_Å": 0.56, "other_bonds_since_the_reactants": "Ga1–N118 formed"}, {"state": "the leaving gas", "is": "a molecule of CH₄", "lengths_Å": {"H119–C114": 1.09}, "bonded_neighbours_Å": {"C114": "H117 1.09, H116 1.09, H119 1.09, H115 1.09", "H119": "C114 1.09"}, "bader_charges_e": {"C114": 0.02, "H119": -0.01}, "homo_lumo_gap_eV": {"r²SCAN+rVV10": 9.74, "HSE06-D3(BJ)": 10.18}}]}, "structures": {"about": "Positions in Å of the reacting groups and the atoms that hold them, with the vacuum along +z. The slab is periodic in its plane, so two bonded atoms may be printed a cell apart. The minima and saddles are r²SCAN+rVV10's.", "the path's start": "Ga1 1.63 2.70 13.77; Ga2 4.83 2.57 13.94; N6 4.83 4.57 13.78; N22 3.24 1.96 12.96; N23 6.44 1.95 12.96; C114 4.91 2.13 15.86; H115 4.63 1.09 16.04; H116 5.94 2.25 16.23; H117 4.29 2.79 16.47; N118 1.60 1.67 15.54; H119 2.45 1.81 16.08; H120 1.58 0.67 15.23; H121 0.80 1.86 16.13", "the saddle": "Ga1 1.64 2.70 13.88; Ga2 4.79 2.60 13.76; N6 4.83 4.55 13.79; N22 3.23 1.95 12.91; N23 6.44 1.95 12.98; C114 4.92 2.01 15.90; H115 5.24 0.97 15.80; H116 5.79 2.68 15.78; H117 4.63 2.20 16.93; N118 2.14 1.97 15.58; H119 3.69 2.11 15.58; H120 1.92 0.98 15.63; H121 1.72 2.42 16.39", "the path's end": "Ga1 1.61 2.70 13.96; Ga2 4.81 2.63 13.62; N6 4.83 4.55 13.80; N22 3.21 1.95 12.94; N23 6.45 1.94 12.96; C114 5.31 1.99 16.14; H115 5.70 1.03 15.79; H116 6.00 2.81 15.92; H117 5.16 1.96 17.22; N118 1.90 2.00 15.67; H119 4.27 2.14 15.76; H120 1.68 1.01 15.73; H121 1.41 2.48 16.41"}, "notes_on_the_results": {"doubts": ["The products apart lie below the path's end, so the surface or the molecule has rearranged, and the desorption energy is no plain binding energy."]}, "run_times": ["relaxations with the learned potential PET-MAD and D3(BJ) (117 atoms): 50 s on 8 vCPUs (AMD EPYC).", "search for the step's paths with the learned potential PET-MAD and D3(BJ) (121 atoms): 2,739 s on 16 vCPUs (Intel Xeon).", "r²SCAN+rVV10 relaxation in our DFT code, with the learned potential PET-MAD choosing the steps, 5 runs (116 to 121 atoms): 78 to 198 s each on 16 vCPUs (AMD EPYC, Intel Xeon).", "r²SCAN+rVV10 single point in our DFT code, with a search for lower electronic states, 8 runs (116 to 121 atoms): 130 to 466 s each on 16 vCPUs (AMD EPYC, Intel Xeon).", "r²SCAN+rVV10 relaxation of a molecule in our DFT code, with the learned potential PET-MAD choosing the steps, 2 runs (4 to 5 atoms): 12 to 82 s each on 8 vCPUs (AMD EPYC, Intel Xeon).", "r²SCAN+rVV10 single point of a molecule in our DFT code, with a search for lower electronic states, 2 runs (4 to 5 atoms): 13 to 42 s each on 8 vCPUs (AMD EPYC, Intel Xeon).", "r²SCAN+rVV10 search for saddles and their ends in our DFT code, with the learned potential PET-MAD choosing the steps (121 atoms): 901 s on 16 vCPUs (AMD EPYC).", "rev-vdW-DF2 single point of a molecule in our DFT code, with a search for lower electronic states, 2 runs (4 to 5 atoms): 10 to 14 s each on 8 vCPUs (AMD EPYC, Intel Xeon).", "RPBE single point of a molecule in our DFT code, with a search for lower electronic states, 2 runs (4 to 5 atoms): 6 to 8 s each on 8 vCPUs (AMD EPYC, Intel Xeon).", "HSE06-D3(BJ) single point of a molecule in our DFT code, with a search for lower electronic states, 2 runs (4 to 5 atoms): 11 to 15 s each on 8 vCPUs (AMD EPYC, Intel Xeon).", "ωB97M-V single point of a molecule in our DFT code, with a search for lower electronic states, 2 runs (4 to 5 atoms): 32 to 42 s each on 8 vCPUs (AMD EPYC, Intel Xeon).", "rev-vdW-DF2 single point in our DFT code, with a search for lower electronic states (117 atoms): 99 s on 16 vCPUs (AMD EPYC).", "RPBE single point in our DFT code, with a search for lower electronic states (117 atoms): 77 s on 16 vCPUs (AMD EPYC).", "HSE06-D3(BJ) single point in our DFT code, with a search for lower electronic states (117 atoms): 25 s on one H100.", "ωB97M-V single point in our DFT code, with a search for lower electronic states (117 atoms): 65 s on one H100.", "rev-vdW-DF2 single points on 4 structures in our DFT code, with a search for lower electronic states (121 atoms): 427 s on 16 vCPUs (AMD EPYC).", "RPBE single points on 4 structures in our DFT code, with a search for lower electronic states (121 atoms): 999 s on 16 vCPUs (Intel Xeon).", "HSE06-D3(BJ) single points on 4 structures in our DFT code, with a search for lower electronic states (121 atoms): 109 s on one H100.", "ωB97M-V single points on 4 structures in our DFT code, with a search for lower electronic states (121 atoms): 306 s on one H100.", "r²SCAN+rVV10 force constants by finite differences in our DFT code, 5 runs (116 to 121 atoms): 1,168 to 3,353 s each on 16 vCPUs (AMD EPYC, Intel Xeon).", "r²SCAN+rVV10 force constants by finite differences in our DFT code, 2 runs (4 to 5 atoms): 40 to 77 s each on 8 vCPUs (AMD EPYC, Intel Xeon)."]}